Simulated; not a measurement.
{"reaction": "CuCp(vtms) → CuCp + SiMe3(vinyl)", "what": "Loss of vtms from (cyclopentadienyl)(vinyltrimethylsilane)copper as a neutral molecule, in the gas", "ligands": {"Cp": "cyclopentadienyl", "vtms": "vinyltrimethylsilane"}, "about": "Each species is calculated as one uncharged molecule in vacuum, in its lowest form found, whatever its form in a real solid, liquid or vapour. Molecules are chosen to fill series, and some have never been made.", "series": ["Loss of L from CuCpL as a neutral molecule, in the gas", "Loss of vtms from Cu(vtms)Z as a neutral molecule, in the gas"], "method": {"program": "The DFT code, in Gaussian basis sets, with all electrons and scalar relativity (X2C).", "structures": "Shapes, conformers and spins were searched with the learned potential OrbMol-v2. The lowest few of each spin were then relaxed in PBE0-D3(BJ), which also gave the harmonic vibrations. That used x2c-TZVPPall on C and H, and the energies' basis on other atoms.", "energies": "Single points on those structures, each with a search for lower electronic states, in x2c-TZVPPall (quadruple zeta from K on) with added diffuse functions, and with no counterpoise correction. Open shells are unrestricted, and so is a singlet where that lowers it. Each species has the spin that is lowest in ωB97M-V, which is the main method. ωB97M(2) is a double hybrid. Its second-order term can fail badly for a partly filled d shell, above all in the first row.", "CCSD(T)": "On restricted Hartree–Fock orbitals, in x2c-TZVPPall, plus MP2's change on going to x2c-QZVPPall with added diffuse functions. Hf to Hg instead have cc-pwCVTZ-PP and cc-pwCVQZ-PP, with core potentials. The valence is correlated, with any shells just under it, and the rest is frozen. It isn't extrapolated to a complete basis.", "thermal_terms": "An ideal gas at 1 bar, of rigid rotors with PBE0-D3(BJ)'s unscaled harmonic vibrations. The entropy of modes under about 100 cm⁻¹ is damped by Grimme's formula. Only one conformer counts, so entropies and free energies of floppy molecules are rough. All the methods share these terms, and the spin–orbit shift.", "charges_and_bond_orders": "Intrinsic charges and spin populations come from the DFT code's own form of intrinsic atomic orbitals, and bond orders are Wiberg–Mayer indices in similar orbitals.", "spin_orbit_coupling": "Only degenerate radicals' first-order lowering is counted, from their PBE0 orbitals, or for a free atom from the DFT code's built-in PBE atom."}, "check_against_measurements": "On 25 measured binding enthalpies of neutral ligands (mostly CO on transition metals, and amines and ethers on group 13), ωB97M-V is off by a mean of 13 kJ/mol (12%), and misses the marks that were set beforehand. Its changes between like molecules are 52% off, and 23 of the 27 clear ones have the right sign. The other methods' mean errors are PBE0-D3(BJ) 14% (a miss), r²SCAN-D4 17% (a miss), ωB97M(2) 27% (a miss), CCSD(T) 9.9% on 18. CCSD(T)'s leaves out 2 cases with a free Cu atom or opposed spins, withheld by a rule made after this check showed that such values can be far off.", "check_of_the_search": "Of 139 random reactions that were searched again, with 2.5 times the effort and other random starts, 0 of 263 species and 2 of 32 saddles came out over 4 kJ/mol lower. The largest fall in a barrier was 41 kJ/mol (13%). The reaction enthalpies moved by a mean of 0.1 kJ/mol (0.04%). That leaves out 1 whose repeat hadn't ended.", "doubts": ["Some of these results are doubtful; see the notes after them."], "products_less_reactants": {"enthalpy_at_298_K_kJ_per_mol": {"ωB97M-V": 173.9, "PBE0-D3(BJ)": 193.7, "r²SCAN-D4": 232.4, "ωB97M(2)": 213.4, "CCSD(T)": 211.2}, "agreement": "The 5 values agree on its sign. They span 59 kJ/mol, or 34% of ωB97M-V's.", "its_parts_kJ_per_mol": {"ωB97M-V electronic energy": 180.6, "spin–orbit shift": 0.0, "PBE0-D3(BJ) zero-point energy": -7.2, "heating to 298 K": 0.5}, "PBE0-D3(BJ)_entropy_at_298_K_J_per_mol_K": 171, "ωB97M-V_Gibbs_energy_at_1_bar_kJ_per_mol": {"298 K": 123, "500 K": 86, "700 K": 49}, "D3(BJ)_dispersion's_part_of_PBE0's_value_kJ_per_mol": 21.1}, "the_broken_bond_in_PBE0-D3(BJ)": {"ligand": "vtms", "binds": "by 2 of its 2 possible donor atoms", "distances_Å": {"Cu–C": [1.981, 1.986]}, "sum_of_those_bonds'_orders": 0.77, "ligand's_intrinsic_charge_e": -0.19, "ligand's_Bader_charge_e": -0.08, "electronic_energy_to_part_the_unrelaxed_fragments_kJ_per_mol": 224, "their_relaxation_afterwards_kJ_per_mol": {"the rest": -2, "the ligand": -21}}, "ceilings_on_the_rate": {"method": "A rough ceiling, as no path was searched: the equilibrium constant, times the rate at which the two products would rejoin if every collision of hard spheres 5 Å across did so, and at most kT/h. A barrier to rejoining, a change of spin or the need to line up makes the real rate lower, perhaps by powers of ten. It's the forward rate alone, in the high-pressure limit, so a small molecule at a reactor's pressure can be far slower, and a surface far faster. The rates aren't checked against measurements, and an error of 10 kJ/mol changes one 8-fold at 300 °C. The methods share their entropies, whose error can be tenfold too, and isn't in the spread.", "200 °C": {"log10_of_the_rate_per_s": {"ωB97M-V": -0.3, "PBE0-D3(BJ)": -2.5, "r²SCAN-D4": -6.8, "ωB97M(2)": -4.7, "CCSD(T)": -4.4}, "spread_across_methods_in_powers_of_ten": 6.5, "in_ωB97M-V": {"set_by": "the products' parting", "ΔH_kJ_per_mol": 172, "log10_of_the_prefactor_of_exp(−ΔH/RT)_per_s": 18.7}}, "300 °C": {"log10_of_the_rate_per_s": {"ωB97M-V": 3.1, "PBE0-D3(BJ)": 1.3, "r²SCAN-D4": -2.3, "ωB97M(2)": -0.5, "CCSD(T)": -0.3}, "spread_across_methods_in_powers_of_ten": 5.3, "in_ωB97M-V": {"set_by": "the products' parting", "ΔH_kJ_per_mol": 170, "log10_of_the_prefactor_of_exp(−ΔH/RT)_per_s": 18.6}}, "400 °C": {"log10_of_the_rate_per_s": {"ωB97M-V": 5.4, "PBE0-D3(BJ)": 3.9, "r²SCAN-D4": 0.9, "ωB97M(2)": 2.4, "CCSD(T)": 2.5}, "spread_across_methods_in_powers_of_ten": 4.5, "in_ωB97M-V": {"set_by": "the products' parting", "ΔH_kJ_per_mol": 169, "log10_of_the_prefactor_of_exp(−ΔH/RT)_per_s": 18.5}}}, "species": [{"species": "CuCp(vtms)", "name": "(cyclopentadienyl)(vinyltrimethylsilane)copper", "formula": "C10H17CuSi", "spin": "singlet", "starts_relaxed": {"by the learned potential": 52, "by DFT, until clearly higher": 1}, "in_PBE0-D3(BJ)": {"bonds_to_the_centre": [{"ligand": "Cp", "count": 1, "binds": "by 5 of its 5 possible donor atoms", "distances_Å": {"Cu–C": [2.174, 2.175, 2.192, 2.197, 2.203]}, "sum_of_those_bonds'_orders": 0.52, "ligand's_intrinsic_charge_e": -0.78}, {"ligand": "vtms", "count": 1, "binds": "by 2 of its 2 possible donor atoms", "distances_Å": {"Cu–C": [1.981, 1.986]}, "sum_of_those_bonds'_orders": 0.77, "ligand's_intrinsic_charge_e": -0.19}], "angles_degrees": {"Cp–Cu–vtms": [179]}, "centre's_charge_e": {"intrinsic": 0.97, "Bader": 0.58}, "dipole_moment_D": 2.0, "highest_filled_level_eV": -5.81, "orbital_gap_eV": 4.96, "zero_point_energy_kJ_per_mol": 625.8, "entropy_at_298_K_J_per_mol_K": 527, "strongest_harmonic_infrared_bands_[cm⁻¹,km/mol]": [[790, 143], [856, 136], [869, 180], [1270, 76], [1370, 73]], "atoms_Å": "Cu 0.000 0.000 0.000; C 0.401 -1.023 1.876; C 1.304 -1.531 0.899; C 2.101 -0.460 0.448; C 1.701 0.713 1.153; C 0.672 0.356 2.055; H -0.331 -1.601 2.420; H 1.366 -2.555 0.566; H 2.884 -0.515 -0.292; H 2.138 1.694 1.044; H 0.171 1.018 2.745; C -0.799 0.871 -1.590; C -1.667 -0.086 -1.076; Si -1.878 -1.816 -1.769; C -0.358 -2.286 -2.754; C -2.168 -3.023 -0.370; C -3.382 -1.806 -2.892; H -0.936 1.928 -1.386; H -0.150 0.641 -2.430; H -2.460 0.282 -0.424; H 0.541 -2.251 -2.135; H -0.210 -1.619 -3.607; H -0.460 -3.301 -3.145; H -1.291 -3.093 0.275; H -3.013 -2.709 0.247; H -2.390 -4.020 -0.757; H -3.251 -1.102 -3.716; H -3.556 -2.797 -3.317; H -4.281 -1.516 -2.343"}}, {"species": "CuCp", "name": "(cyclopentadienyl)copper", "formula": "C5H5Cu", "spin": "singlet", "spins_tried": ["singlet", "triplet"], "starts_relaxed": {"by the learned potential": 30, "by DFT, until clearly higher": 2}, "in_PBE0-D3(BJ)": {"bonds_to_the_centre": [{"ligand": "Cp", "count": 1, "binds": "by 5 of its 5 possible donor atoms", "distances_Å": {"Cu–C": [2.158, 2.158, 2.158, 2.159, 2.159]}, "sum_of_those_bonds'_orders": 0.66, "ligand's_intrinsic_charge_e": -0.9}], "centre's_charge_e": {"intrinsic": 0.89, "Bader": 0.54}, "dipole_moment_D": 2.35, "highest_filled_level_eV": -5.68, "orbital_gap_eV": 3.53, "zero_point_energy_kJ_per_mol": 216.4, "entropy_at_298_K_J_per_mol_K": 303, "strongest_harmonic_infrared_bands_[cm⁻¹,km/mol]": [[305, 9], [762, 11], [784, 159], [1019, 61], [3254, 8]], "atoms_Å": "Cu 0.000 0.000 0.000; C 1.941 -0.126 0.936; C 1.049 -1.031 1.579; C 0.610 -1.978 0.611; C 1.230 -1.658 -0.630; C 2.053 -0.514 -0.429; H 2.477 0.681 1.412; H 0.791 -1.030 2.627; H -0.038 -2.820 0.797; H 1.134 -2.216 -1.549; H 2.689 -0.052 -1.169"}}, {"species": "SiMe3(vinyl)", "name": "vinyltrimethylsilane", "formula": "C5H12Si", "smiles": "C=C[Si](C)(C)C", "spin": "singlet"}], "notes_on_the_results": {"doubts": ["ωB97M-V's reaction energy is 37 kJ/mol below CCSD(T)'s 218 (both electronic), so the main value is unsure."]}, "run_times": ["search over shapes, conformers and spins, with the learned potential OrbMol-v2, 3 runs (11 to 29 atoms): 41 to 261 s each on 4 vCPUs (AMD EPYC).", "PBE0-D3(BJ) relaxations and vibrations, in the DFT code (29 atoms): 208 s on 16 vCPUs (AMD EPYC).", "single points in four functionals, with PBE0's charges and bond orders, in the DFT code (29 atoms): 151 s on 16 vCPUs (AMD EPYC).", "PBE0-D3(BJ) relaxations and vibrations, in the DFT code (11 atoms): 204 s on 4 vCPUs (AMD EPYC).", "single points in four functionals, with PBE0's charges and bond orders, in the DFT code (11 atoms): 638 s on 4 vCPUs (AMD EPYC).", "PBE0-D3(BJ) relaxations and vibrations, in the DFT code (18 atoms): 46 s on 8 vCPUs (AMD EPYC).", "single points in four functionals, with PBE0's charges and bond orders, in the DFT code (18 atoms): 44 s on 8 vCPUs (AMD EPYC).", "CCSD(T) in a triple-zeta basis, and MP2 in a quadruple-zeta one, in the DFT code (29 atoms): 70 s on one H200.", "CCSD(T) in a triple-zeta basis, and MP2 in a quadruple-zeta one, in the DFT code, 2 runs (11 to 18 atoms): 72 to 98 s each on 16 vCPUs (AMD EPYC).", "PBE0-D3(BJ) single points of the two unrelaxed fragments, in the DFT code (11 atoms): 17 s on 8 vCPUs (AMD EPYC)."]}